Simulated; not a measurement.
{"material": "amorphous In₈₅W₁₅ oxide", "family": "amorphous oxide semiconductors", "design": {"base": "In", "second": "W", "second_percent": 15, "third": null, "third_percent": 0, "fourth": null, "fourth_percent": 0}, "nominal_atomic_percent": {"In": 31.19, "O": 63.3, "W": 5.5}, "method": "One cell of this glass, which learned potentials quenched from the melt and DFT then relaxed. One cell's values scatter about the glass's. Springs kept the hot anions from pairing. So fast a quench leaves more disorder than a real glass has, and the composition may really crystallise or unmix. VASP then calculated the cells in r²SCAN+rVV10 at one k-point, without spin. A cell counts as relaxed if no force is over 0.15 eV/Å. A learned potential proposes how the ions follow a strain or a field, and directions in which it slides are pinned. That can leave one cell's modulus a fifth too high. The moduli are Voigt's averages, an upper bound. Neighbours are counted within 1.32 times the cation's usual distance to its three nearest anions, and their means are over the cations. The mean bond length averages each kind of bond's median. The formation energy is from the elements' crystals and molecules, whose runs had their own cutoff and k-meshes, with no correction. The electrons' responses are plain r²SCAN's. ε∞ is from our DFT code, by perturbation theory on a 3×3×3 mesh, with the cells as VASP had relaxed them. The ions' part of κ is VASP's, with Born charges from a finite field at one k-point. The spectrum is VASP's, of independent electrons on a 3×3×3 mesh, with the empty bands raised by HSE06's shift. Tauc's line is fitted where α is 30,000 to 200,000 per cm, and no gap is given where it ends well below the cells' lowest transitions. The index is at 633 nm, from our DFT code's ε∞, with that spectrum's dispersion.", "check_against_measurements": {"summary": "Against measurements on dense films and bulk glasses of oxides and oxynitrides, this method's mean error, and its root-mean-square error in a change, were: density 1% low and 5% (45 cases); Young's modulus 18% low and 21% (29 cases); index 1% high and 3% (34 cases); dielectric constant κ 3% low and 37% (76 cases); Tauc gap 13% low and 23% (31 cases, and 1 with no value). Over amorphous materials of all sorts, they were 1% high and 2% for 50 bond lengths, and 1% high and 13% for 53 coordination numbers. No formation energy or thermal conductivity was compared. Those cases had ε∞ from VASP's finite field at one k-point, so the index and κ with our DFT code's ε∞ haven't been compared with measurements.", "properties": {"density": {"bar": "met", "least_change_taken_as_resolved": "12%"}, "Young's modulus": {"bar": "missed, with an error in a change of 21% (23% among films), against a bar of 11% and 64% for predicting no change", "least_change_taken_as_resolved": "26%"}, "refractive index": {"bar": "missed, with an error in a change of 4.1% among films, against a bar of 3.5% and 19% for predicting no change", "least_change_taken_as_resolved": "7%"}, "dielectric constant κ": {"bar": "missed, with an error in a change of 37% (45% among films), against a bar of 15% and 90% for predicting no change", "least_change_taken_as_resolved": "57%"}, "mean bond length": {"bar": "missed, with an error in a change of 2.7% among films, against a bar of 2% and 22% for predicting no change", "least_change_taken_as_resolved": "4%"}, "mean coordination number": {"bar": "missed, with an error in a change of 13% (15% among films), against a bar of 10% and 69% for predicting no change", "least_change_taken_as_resolved": "17%"}}}, "atoms_in_the_cell": {"In": 32, "O": 66, "W": 6}, "density_g_per_cm3": 6.961, "youngs_modulus_gpa": 106.31, "mean_coordination": 5.711, "mean_bond_length_angstrom": 2.122, "formation_energy_ev_per_atom": -1.905, "static_dielectric_constant": 16.767, "refractive_index": 2.15, "tauc_gap_ev": 2.977, "bulk_modulus_gpa": 99.659, "shear_modulus_gpa": 40.202, "electronic_dielectric_constant": 4.387, "hse06_gap_between_levels_at_gamma_ev": 2.797, "failures": [], "structure_from_the_learned_potential": {"cubic_cell_side_angstrom": 11.19, "positions_angstrom": {"In": [[4.624, 1.547, 8.063], [11.132, 6.861, 6.676], [8.922, 9.706, 1.463], [3.63, 6.949, 5.736], [7.553, 6.609, 6.042], [3.53, 5.992, 0.764], [8.385, 7.743, 9.066], [7.97, 1.728, 7.381], [6.214, 9.463, 4.313], [11.059, 10.163, 9.744], [3.85, 0.702, 4.552], [3.537, 3.159, 2.305], [6.864, 3.24, 2.335], [0.117, 9.113, 3.502], [5.715, 0.268, 1.364], [5.705, 8.374, 11.05], [1.028, 0.717, 1.912], [1.387, 5.959, 3.822], [9.499, 6.418, 2.981], [2.455, 4.085, 6.603], [6.309, 2.726, 10.483], [11.146, 6.673, 10.604], [3.46, 8.963, 2.364], [8.832, 0.691, 3.676], [2.97, 10.793, 10.291], [2.651, 7.165, 9.056], [0.238, 3.92, 1.627], [5.479, 9.713, 7.459], [6.008, 6.302, 3.089], [7.476, 10.957, 9.845], [9.63, 1.981, 11.041], [5.43, 5.43, 8.585]], "O": [[0.709, 3.293, 5.475], [5.41, 3.32, 8.735], [8.134, 3.431, 0.478], [7.31, 9.068, 6.235], [9.343, 7.907, 7.083], [5.714, 0.706, 10.473], [3.707, 8.513, 7.232], [8.497, 0.317, 5.816], [9.611, 5.338, 5.948], [7.463, 1.265, 2.233], [6.534, 2.512, 6.145], [2.036, 4.892, 2.172], [10.55, 2.086, 1.722], [3.579, 5.755, 7.639], [1.681, 3.261, 8.318], [7.036, 6.632, 8.019], [7.033, 9.888, 0.621], [9.388, 11.044, 10.915], [10.387, 9.752, 5.394], [9.153, 2.697, 4.246], [0.798, 11.024, 7.993], [8.182, 1.869, 9.478], [4.797, 10.509, 3.02], [5.439, 7.524, 4.79], [2.007, 2.583, 0.845], [6.645, 9.09, 9.19], [4.161, 9.837, 0.439], [7.979, 9.934, 3.425], [1.192, 8.589, 6.636], [2.763, 7.539, 3.811], [10.727, 4.729, 3.543], [7.736, 5.484, 1.92], [1.959, 9.19, 9.242], [1.078, 0.068, 11.051], [6.602, 4.386, 4.028], [4.931, 7.561, 1.705], [10.387, 10.875, 2.707], [3.92, 2.501, 6.304], [2.426, 10.89, 5.776], [10.151, 8.135, 1.934], [10.996, 7.275, 4.392], [5.264, 2.44, 1.158], [2.867, 4.53, 10.404], [3.158, 1.688, 9.821], [0.692, 6.471, 8.631], [6.459, 0.385, 7.965], [7.586, 7.19, 11.159], [9.639, 2.821, 6.887], [3.824, 4.707, 4.968], [5.999, 5.08, 6.341], [4.794, 4.883, 1.996], [1.626, 5.876, 5.881], [10.033, 8.408, 10.136], [6.571, 4.91, 10.435], [10.137, 5.494, 0.907], [3.72, 10.848, 8.233], [5.201, 10.709, 5.629], [7.849, 7.006, 4.077], [1.92, 7.075, 0.01], [9.223, 5.673, 9.782], [5.02, 2.435, 3.847], [1.727, 9.995, 2.6], [0.103, 3.241, 10.462], [9.251, 10.389, 8.165], [2.496, 1.57, 3.227], [4.533, 6.853, 10.094]], "W": [[8.138, 5.419, 0.034], [2.088, 9.981, 7.267], [10.167, 3.666, 5.386], [5.411, 3.648, 5.319], [9.002, 9.829, 6.47], [1.935, 3.056, 10.097]]}}, "structure_relaxed_by_dft": {"cubic_cell_side_angstrom": 11.164, "positions_angstrom": {"In": [[4.629, 1.539, 8.03], [11.091, 6.831, 6.654], [8.915, 9.703, 1.473], [3.599, 6.922, 5.732], [7.481, 6.624, 6.018], [3.517, 5.984, 0.745], [8.358, 7.708, 9.05], [7.939, 1.743, 7.381], [6.216, 9.429, 4.307], [11.039, 10.141, 9.722], [3.848, 0.693, 4.545], [3.551, 3.16, 2.31], [6.923, 3.189, 2.373], [0.146, 9.106, 3.522], [5.706, 0.26, 1.367], [5.696, 8.357, 11.03], [1.045, 0.724, 1.907], [1.379, 5.942, 3.801], [9.464, 6.444, 2.979], [2.408, 4.048, 6.582], [6.292, 2.718, 10.477], [11.113, 6.636, 10.551], [3.457, 8.943, 2.354], [8.833, 0.687, 3.686], [2.984, 10.784, 10.257], [2.642, 7.152, 9.013], [0.219, 3.93, 1.607], [5.475, 9.673, 7.446], [5.975, 6.277, 3.083], [7.467, 10.928, 9.829], [9.622, 1.974, 11.032], [5.405, 5.403, 8.589]], "O": [[0.672, 3.276, 5.433], [5.464, 3.3, 8.683], [8.138, 3.426, 0.506], [7.29, 9.038, 6.229], [9.327, 7.909, 7.079], [5.694, 0.697, 10.451], [3.691, 8.475, 7.233], [8.467, 0.324, 5.811], [9.541, 5.344, 5.912], [7.499, 1.214, 2.186], [6.5, 2.487, 6.126], [2.016, 4.876, 2.147], [10.545, 2.085, 1.737], [3.564, 5.711, 7.619], [1.648, 3.224, 8.3], [6.988, 6.623, 8.0], [7.022, 9.858, 0.638], [9.383, 11.013, 10.906], [10.398, 9.76, 5.41], [9.053, 2.722, 4.188], [0.792, 11.0, 7.957], [8.174, 1.875, 9.476], [4.798, 10.478, 3.022], [5.411, 7.49, 4.805], [2.057, 2.546, 0.822], [6.624, 9.064, 9.181], [4.151, 9.814, 0.443], [7.997, 9.898, 3.45], [1.194, 8.536, 6.635], [2.739, 7.539, 3.803], [10.671, 4.728, 3.53], [7.727, 5.48, 1.938], [1.95, 9.175, 9.228], [1.082, 0.117, 11.0], [6.571, 4.384, 4.014], [4.925, 7.547, 1.706], [10.394, 10.863, 2.725], [3.888, 2.484, 6.28], [2.409, 10.827, 5.722], [10.156, 8.141, 1.933], [10.964, 7.265, 4.393], [5.289, 2.435, 1.185], [2.911, 4.518, 10.349], [3.196, 1.694, 9.766], [0.693, 6.426, 8.594], [6.456, 0.374, 7.949], [7.57, 7.178, 11.147], [9.585, 2.825, 6.827], [3.78, 4.668, 4.92], [5.959, 5.075, 6.307], [4.755, 4.889, 1.985], [1.612, 5.848, 5.857], [10.016, 8.382, 10.099], [6.534, 4.894, 10.446], [10.096, 5.512, 0.911], [3.705, 10.818, 8.186], [5.198, 10.681, 5.623], [7.806, 7.037, 4.06], [1.903, 7.05, 11.16], [9.184, 5.658, 9.752], [5.044, 2.407, 3.834], [1.742, 9.989, 2.586], [0.116, 3.284, 10.486], [9.227, 10.386, 8.168], [2.495, 1.588, 3.238], [4.521, 6.843, 10.067]], "W": [[8.12, 5.403, 0.059], [2.087, 9.951, 7.242], [10.107, 3.682, 5.323], [5.374, 3.632, 5.31], [8.992, 9.814, 6.467], [1.953, 3.046, 10.083]]}}, "run_times": ["melt and quench on the learned potential PET-MAD-S 1.6 (100 atoms): 3,240 s on 16 vCPUs (Intel Xeon).", "r²SCAN response to a field in our DFT code, 4 runs (100 to 104 atoms): 34 to 41 s each on one H100."]}